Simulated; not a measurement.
{"film": "amorphous Ga–Zn oxide (Ga:Zn = 5:1)", "defect": "a proton", "series": "Protons in whole cells of amorphous In–Ga–Zn oxides, from film to film", "method": "Plane-wave PAW DFT in our DFT code, at the one k-point (¼, ¼, ¼) and at the film's own fixed lattice. r²SCAN found the structures, with the middle of a smooth cutoff at 330 eV in the searches and then at 540 eV. HSE06, DD-PBE0 and HISS are single points at those structures, at 510 eV. DD-PBE0 has 1/ε∞ = 0.309 of exact exchange, by the film's calculated ε∞, and HISS is a double range-separated hybrid. An even number of electrons was relaxed without spin, and then tested for a lower magnetic state in r²SCAN, but not in the hybrids. \"HSE06, relaxed\" has each structure converged again in HSE06. The search alone was at the k-point (½, ½, ½). A site is named by the metals about its O in the perfect film. The proton was relaxed from three starts on every O, and from more on the lower ones, with no anneal of the film. The hydride was relaxed in holes throughout the cell, and again about the lowest. A minimum or a hop wasn't kept if its atoms that move over 0.5 Å are 20 or more, and form a chain across the cell, and so join their own images. A glass can relax for good when it's disturbed. So at low or limiting minima the defect was undone and the film relaxed, and any gain of over 0.05 eV was added back there, and at each minimum that is nearer to that film than to the first. That test can miss a gain, so a low site may still owe some of its depth to one. It can also find a gain that a form hadn't taken, which puts that form too high. H⁻ was also searched at a few single sites of the same cell, at (¼, ¼, ¼) and with its hops. The lowest of those forms count too where, after tests for a chain and for a gain, they lie clearly under the others in r²SCAN or in a hybrid's single point. At −1, H was also searched throughout the cell as a hydroxyl beside two electrons that metals trap, mostly by drawing two metals together as the O between them made way. That search was at (¼, ¼, ¼), and passed over any form whose undoing left the glass itself lower. Each such form has its own correction for images. It had no hops, so how fast it arises is unknown. Hops between those minima were then tried in rounds, the likeliest to carry the flow first, by nudged elastic bands or from guessed saddles, and each saddle was converged and relaxed down both sides. It gets the lesser of their gains, and lies no lower than either. A converged elastic band also joins its own ends, at its top, and a low one that failed to was run longer, with twice the images. A band can step over a narrow saddle or a gain, or pass through a minimum or a hop that spans the cell, and so may join its ends too low. The search paired only minima whose O lie within 3.5 Å in the perfect film, and tried at most two hops between two O. But the film can shift two O together, so a last stage also allowed pairs whose O lie further apart, and any hop that was guessed to be low. It tried those that were likely to lower the way across, in up to six rounds. The long-range barrier is the top of the lowest way that was found from a site to its own periodic image, over the cell's lowest site, without the zero-point energy. The diffusivity D is that of one defect in equilibrium on the whole periodic network, as the mean of three axes. The search aims at the lowest way in any direction, so D is often that of one channel, which repeats from cell to cell. Rates are from harmonic transition-state theory with quantum modes and no thermal expansion, times Skodje and Truhlar's tunnelling factor for a parabolic barrier. A prefactor is one saddle's rate divided by exp(−barrier/kT), so it includes the zero-point energy, which the barrier leaves out. Every method's rate has r²SCAN's prefactor, in which any other mode within 15 cm⁻¹ of zero counts as 15. The modes are the whole cell's, at the search's settings. A site's share of the time includes its vibrations' free energy, and a rate from the lowest site counts only for that site's share. Only the sites and saddles that matter most were converged at 540 eV, and have their own hybrids and modes. The rest keep the search's energies, moved as those moved on average, though a hybrid can reorder them by a few tenths of an eV. A linear fit of ours, of the hybrids' energies to interatomic distances, then picked any further minima of charge +1 that a hybrid might put under the lowest, and up to three of those were converged too. One was passed over if it lay in another relaxed film, or if its own or a neighbour's undoing showed a gain in r²SCAN, or by that fit one of over half its depth in a hybrid. No value is the fit's. It also picked saddles to converge, where their assumed heights made a hybrid's way across seem too low or too high. A step's free energy is never taken as lower than that of either end. Where unconverged minima more than halved D in that way, the weightiest were converged too. A missed hop would make D too low, and a missed deeper site too high. A real film also has rarer and deeper sites than one cell, and other defects that trap, so fewer defects should move more slowly there. A formation energy has the Fermi level at the same method's conduction edge, with the atoms at rest, counts O from ½O₂ and H from ½H₂, and has Kumagai and Oba's correction for a charge's images, as the mean over the cell's converged structures at that charge. The level is the Fermi level at which the lowest forms that were found at the two charges tie, wherever they lie in the cell. It's counted from that edge, so one in the gap is negative. D at the edge is for the Fermi level at the conduction edge, if the proton freely becomes the cell's lowest hydride or, where that was searched, its lowest hydroxyl beside two trapped electrons, which are assumed not to move. It counts H's own three modes in each. A hydride can in fact hop, which may raise it by several decades where the (+1/−1) level is in the gap, while a lower form at −1 would lower it. In, Ga and Zn count as bonded to O within 2.65, 2.35 and 2.5 Å, and to H within 2.45, 2.2 and 2.25. A bond to O is broken or made if it passes that by 0.15 Å on both sides.", "film's_making": "The film is modelled by 8 cubic, periodic and stoichiometric cells of 174 atoms, with no surface and no hydrogen of their own. A learned potential cooled each from a melt, at 10 K/ps from 1,900 to 700 K, at no pressure. r²SCAN relaxed the cells to zero pressure, though a cube keeps a shear stress of about 1 GPa, and aged them: it put a vacancy (neutral, and +2) or a proton at each O, or a hydride beside each metal atom, relaxed, undid that and relaxed again, and kept any form that was over 0.04 eV lower with no O–O or metal–metal bond. A wider search can still find lower ones. A sputtered or ALD film isn't made so, and its structure may differ.", "known_errors": "In six cells of different compositions, r²SCAN's search went on with more starts at every O and about 70% more hops, but within its limits on which minima it pairs. That moved the barrier by at most 0.04 eV (3%), and D at 300 °C by at most 0.4 of a decade. An anneal by a learned potential, of 32 ps at up to 900 K, then led to a deeper site in two, by 0.12 and 0.18 eV (9 and 15% of the barrier, and about a decade in D), or in all six, by up to 0.5, if changes that span the cell count. In 14 cells the lowest site and the two weightiest saddles were converged again in a cell eight times as large, in r²SCAN at the lower cutoff and with no new search. The heights of 27 saddles moved by 0.12 eV (root mean square; 9% of the mean barrier), and by up to 0.3, while 1 didn't converge. None of those cells was of lowered density. Some of a site's depth in a hybrid may be a gain of the film's that r²SCAN lacks. The remaining tests were of single hops in such films. At the full cutoff and with opposite finite differences, 12 hops' r²SCAN prefactors moved by 0.08 of a decade (root mean square; 20%), but the harmonic approximation itself wasn't tested. At the same structures, 31 r²SCAN barriers differed in VASP by 0.05 eV (root mean square; 6%). Against the RPA at the same structures, 36 barriers of defects with H were on average 12% lower in r²SCAN, and 7 to 8% in HSE06 and DD-PBE0, while HISS's scattered by 12%. For 24 of bare vacancies, the root mean square difference was 5% in HSE06 and DD-PBE0, 10% in r²SCAN and 14% in HISS.", "lab_check": "For H⁺ in crystalline In₂O₃, HSE06's diffusivity at 450 °C was 6 times the measured one, within our bar of 30 times, but its activation energy was 44% (0.21 eV) too high, which misses our bar of 25%. In amorphous InGaZnO₄, HSE06's diffusivity (a geometric mean of eight cells) was off from four measured ones by a factor of 12 (from the logarithms' root mean square), within the bar of 30, being about 12 times too low at 100 °C and 19 times too high at 400. Its activation energy was 54% (0.44 eV) over the slope through those four, which misses the bar of 25%, and the other methods' were 46 to 68% over. The search was widened after the first comparison, in which HSE06 had a factor of 14 and 61%. The four are from one study, by way of a later paper's figure, of films rich in H whose ratio we took to be 1:1:1, and don't lie on one line: deuterium's slope up to 200 °C is 0.89 eV, and H's from 300 °C is 1.29. In crystalline ZnO, where we set no bar as measured slopes disagree, HSE06's diffusivity at 300 °C was about 85 times two measured ones, which traps may lower. Models of films' anneals and transistors' drift that were built on like calculations have missed their tests against measurements.", "cell": {"name": "cell 6", "atoms": "Ga60 Zn12 O102", "side_Å": 12.78, "film's_density_g/cm³": 5.2, "defects_per_cm³": "5e+20"}, "search": "456 relaxations and 373 tried hops (13 of them in the last stage) gave 264 minima and 285 saddles that were kept. Of those, 1 sites and 16 tops were converged at 540 eV and kept, which in r²SCAN at 300 °C have 100% of the defect's time and 87% of the resistance. The main ones are given.", "lowest_sites": [{"site": "O 110 (Ga2Zn)", "hydrogen": [{"nearest_O_Å": 0.998, "next_O_Å": 1.62, "between_those_O_Å": 2.59, "nearest_O's_metals": "Ga at 1.83 Å (4 O), Zn at 1.96 Å (4 O)", "Bader_charge_e": 0.65}], "film's_change": {"furthest_move": "Ga by 1.00 Å", "move_over_0.5_Å": "1 Ga", "bonds_broken": "2 Ga–O", "bonds_made": "1 Ga–O"}, "share_of_the_defect's_time_in_r²SCAN": {"100 °C": "100%", "400 °C": "100%"}}], "lowest_way_across_in_r²SCAN": {"steps": 21, "sites": "O 88 (Ga3), O 173 (Ga2Zn), O 147 (GaZn3), O 81 (GaZn3), O 169 (Ga2Zn), O 99 (Ga2Zn), O 121 (Ga3), O 137 (Ga3), O 136 (Ga3), O 101 (Ga3), O 88 (Ga3)"}, "limiting_steps": [{"step": "the proton moves to another O", "top": "a saddle", "sites": ["Ga3", "Ga3"], "H_moves_Å": 2.67, "film's_change": {"furthest_move": "O by 0.69 Å", "move_over_0.5_Å": "1 O", "bonds_broken": "2 Ga–O", "bonds_made": "1 Ga–O"}, "hydrogen": [{"nearest_O_Å": 1.206, "next_O_Å": 1.25, "between_those_O_Å": 2.46, "nearest_O's_metals": "Ga at 1.84 Å (4 O), Ga at 1.85 Å (4 O)", "Bader_charge_e": 0.62}], "atoms_within_3.5_Å_of_the_moving_H_xyz": "H 0.00 0.00 0.00; O 1.08 0.13 0.53; O -1.14 -0.03 -0.52; Ga 1.74 -1.44 -0.16; O 0.27 -2.21 0.66; Ga 1.48 1.84 -0.07; Ga -1.95 1.14 0.69; O 0.56 1.69 -1.70; Ga -0.15 -1.26 2.22; O -1.29 0.27 2.24; Ga 0.42 0.03 -2.62; O 1.76 -1.11 -1.97; O 0.40 2.76 1.00; Ga -2.32 -0.65 -1.83; O -2.16 2.71 -0.31", "imaginary_wavenumber_cm⁻¹": 834, "over_the_lowest_site_eV": {"r²SCAN": 1.78, "HSE06": 1.87, "DD-PBE0": 1.93, "HISS": 2.04, "HSE06, relaxed": 1.86}, "prefactor_from_r²SCAN's_lowest_site_THz": {"100 °C": 2500.0, "200 °C": 1000.0, "300 °C": 600.0, "400 °C": 420.0}, "share_of_the_network's_resistance_in_r²SCAN": {"100 °C": "42%", "400 °C": "31%"}, "sets_the_barrier_in": ["HISS"]}, {"step": "the proton moves to another O", "top": "a saddle", "sites": ["Ga2Zn", "Ga2Zn"], "H_moves_Å": 2.94, "film's_change": {"furthest_move": "Zn by 0.51 Å", "move_over_0.5_Å": "1 Zn", "bonds_broken": "1 Zn–O"}, "hydrogen": [{"nearest_O_Å": 1.101, "next_O_Å": 1.31, "between_those_O_Å": 2.42, "nearest_O's_metals": "Ga at 1.90 Å (4 O), Ga at 2.00 Å (5 O), Zn at 2.29 Å (5 O)", "Bader_charge_e": 0.6}], "atoms_within_3.5_Å_of_the_moving_H_xyz": "H 0.00 0.00 0.00; O 0.25 -1.07 -0.11; O -0.33 1.27 0.11; Zn -0.22 0.05 -2.06; Ga -0.86 -1.42 1.38; Ga 1.92 -0.63 0.90; Ga -2.11 1.36 0.50; O 0.51 -0.78 2.41; Ga 0.74 2.23 1.33; O 2.59 -0.10 -0.80; O -2.34 -0.32 1.38; O 2.24 1.07 1.70; O 0.88 1.60 -2.46; O -1.91 -0.83 -2.29; Ga 2.45 1.59 -1.49; O 1.87 2.90 -0.34", "imaginary_wavenumber_cm⁻¹": 77, "over_the_lowest_site_eV": {"r²SCAN": 1.66, "HSE06": 1.74, "DD-PBE0": 1.79, "HISS": 1.91, "HSE06, relaxed": 1.74}, "prefactor_from_r²SCAN's_lowest_site_THz": {"100 °C": 44.0, "200 °C": 29.0, "300 °C": 23.0, "400 °C": 19.0}, "share_of_the_network's_resistance_in_r²SCAN": {"100 °C": "24%", "400 °C": "9%"}}, {"step": "the film rearranges about the defect", "top": "a saddle", "sites": ["Ga2Zn"], "H_moves_Å": 0.97, "film's_change": {"furthest_move": "Zn by 1.27 Å", "move_over_0.5_Å": "2 Zn, 2 Ga and 3 O", "bonds_broken": "2 Ga–O and 3 Zn–O", "bonds_made": "1 Ga–O and 2 Zn–O"}, "hydrogen": [{"nearest_O_Å": 1.012, "next_O_Å": 1.66, "between_those_O_Å": 2.59, "nearest_O's_metals": "Ga at 1.89 Å (4 O), Zn at 2.05 Å (4 O), Ga at 2.19 Å (5 O)", "Bader_charge_e": 0.63}], "atoms_within_3.5_Å_of_the_moving_H_xyz": "H 0.00 0.00 0.00; O -0.46 0.19 -0.88; O 1.37 -0.17 0.91; Zn 1.20 -0.74 -1.61; Ga -0.62 2.07 -0.68; Zn 0.50 -1.56 1.96; O 1.08 2.54 -0.30; O 1.13 -2.46 -0.80; O -1.21 -2.30 1.25; Ga -2.32 -0.66 -1.66; O -1.65 2.41 0.82; Zn -0.63 -3.14 -0.38; Zn 1.51 2.39 1.64; O -3.22 0.46 -0.40; O -1.45 -2.26 -1.95; Ga 2.96 0.05 1.79; O 2.92 -0.05 -1.92", "imaginary_wavenumber_cm⁻¹": 105, "over_the_lowest_site_eV": {"r²SCAN": 1.77, "HSE06": 1.86, "DD-PBE0": 1.92, "HISS": 2.0, "HSE06, relaxed": 1.86}, "prefactor_from_r²SCAN's_lowest_site_THz": {"100 °C": 360.0, "200 °C": 300.0, "300 °C": 270.0, "400 °C": 260.0}, "share_of_the_network's_resistance_in_r²SCAN": {"100 °C": "15%", "400 °C": "19%"}}, {"step": "the proton turns on its O", "top": "a saddle", "sites": ["Ga3"], "H_moves_Å": 0.96, "film's_change": {"furthest_move": "Ga by 0.86 Å", "move_over_0.5_Å": "1 Ga and 2 O", "bonds_broken": "1 Ga–O", "bonds_made": "1 Ga–O"}, "hydrogen": [{"nearest_O_Å": 0.976, "next_O_Å": 1.8, "between_those_O_Å": 2.7, "nearest_O's_metals": "Ga at 1.86 Å (4 O), Ga at 2.09 Å (5 O)", "Bader_charge_e": 0.59}], "atoms_within_3.5_Å_of_the_moving_H_xyz": "H 0.00 0.00 0.00; O -0.55 -0.51 0.63; O 1.35 1.12 -0.37; Ga 1.72 0.40 1.25; Ga 0.19 1.55 -1.70; Ga -1.84 -1.49 -0.29; Ga -1.21 0.42 2.37; O 0.46 1.27 2.41; O 2.28 -1.33 0.89; O -0.28 0.11 -2.82; O -1.44 2.36 -1.21; O -2.74 -0.30 -1.29; O -0.98 -2.70 -1.32; O -2.80 0.79 1.54; Zn -3.00 1.42 -0.32; O -0.55 -1.15 3.18; O 2.42 -1.03 -2.31", "imaginary_wavenumber_cm⁻¹": 104, "over_the_lowest_site_eV": {"r²SCAN": 1.78, "HSE06": 1.82, "DD-PBE0": 1.85, "HISS": 1.9, "HSE06, relaxed": 1.83}, "prefactor_from_r²SCAN's_lowest_site_THz": {"100 °C": 10.0, "200 °C": 11.0, "300 °C": 11.0, "400 °C": 11.0}, "share_of_the_network's_resistance_in_r²SCAN": {"100 °C": "0%", "400 °C": "1%"}, "sets_the_barrier_in": ["r²SCAN", "HSE06", "HSE06, relaxed"]}, {"step": "the proton turns on its O", "top": "a saddle", "sites": ["Ga3"], "H_moves_Å": 1.2, "film's_change": {"furthest_move": "Ga by 0.80 Å", "move_over_0.5_Å": "2 Ga and 2 O", "bonds_broken": "3 Ga–O", "bonds_made": "2 Ga–O and 1 Zn–O"}, "hydrogen": [{"nearest_O_Å": 0.972, "next_O_Å": 2.45, "between_those_O_Å": 2.98, "nearest_O's_metals": "Ga at 1.91 Å (4 O), Ga at 2.16 Å (5 O)", "Bader_charge_e": 0.57}], "atoms_within_3.5_Å_of_the_moving_H_xyz": "H 0.00 0.00 0.00; O -0.27 0.91 0.20; Ga -1.77 1.03 -0.98; Ga 0.53 -0.13 2.38; O -0.57 -1.60 1.76; Ga 1.65 1.90 -0.02; O 2.07 0.69 -1.38; O 1.93 0.92 1.57; O -2.39 -0.70 -1.08; Ga 0.77 0.17 -2.60; O 0.19 -1.58 -2.24; O -0.79 1.15 -2.57; Ga -1.57 -2.11 -1.85; O 1.88 -1.49 2.53", "imaginary_wavenumber_cm⁻¹": 57, "over_the_lowest_site_eV": {"r²SCAN": 1.69, "HSE06": 1.81, "DD-PBE0": 1.9, "HISS": 2.12, "HSE06, relaxed": 1.81}, "prefactor_from_r²SCAN's_lowest_site_THz": {"100 °C": 620.0, "200 °C": 540.0, "300 °C": 520.0, "400 °C": 510.0}, "share_of_the_network's_resistance_in_r²SCAN": {"100 °C": "0%", "400 °C": "0%"}, "sets_the_barrier_in": ["DD-PBE0"]}], "long-range_barrier_eV": {"r²SCAN": 1.78, "HSE06": 1.82, "DD-PBE0": 1.9, "HISS": 2.04, "HSE06, relaxed": 1.83}, "its_range_across_methods": {"eV": 0.26, "percent_of_their_mean": 14}, "that_barrier_plus_the_lowest_site's_formation_energy_eV": {"r²SCAN": 0.77, "HSE06": 1.0, "DD-PBE0": 1.55, "HISS": 1.41, "HSE06, relaxed": 1.03}, "level_(+1/−1)_between_the_lowest_forms,_with_H⁻_alone_at_−1,_from_the_conduction_edge_eV": {"r²SCAN": 0.57, "HSE06": 0.37, "DD-PBE0": -0.15, "HISS": 0.04, "HSE06, relaxed": 0.34}, "that_level_with_the_lower_of_H⁻_and_a_hydroxyl_beside_two_trapped_electrons_eV": {"r²SCAN": 0.53, "HSE06": 0.34, "DD-PBE0": -0.18, "HISS": 0.01, "HSE06, relaxed": 0.31}, "methods_agree_on_that_one's_sign": false, "diffusivity": {"100 °C": {"log10_of_D_in_cm²/s": {"r²SCAN": -23.3, "HSE06": -24.4, "DD-PBE0": -25.1, "HISS": -26.6, "HSE06, relaxed": -24.3}, "range_in_decades": 3.3, "log10_of_D_at_the_edge": {"r²SCAN": -23.3, "HSE06": -24.4, "DD-PBE0": -30.8, "HISS": -27.2, "HSE06, relaxed": -24.3}, "proton's_over_deuteron's_in_r²SCAN": 2.3}, "200 °C": {"log10_of_D_in_cm²/s": {"r²SCAN": -18.6, "HSE06": -19.4, "DD-PBE0": -20.0, "HISS": -21.2, "HSE06, relaxed": -19.4}, "range_in_decades": 2.6, "log10_of_D_at_the_edge": {"r²SCAN": -18.6, "HSE06": -19.4, "DD-PBE0": -24.6, "HISS": -21.7, "HSE06, relaxed": -19.4}, "proton's_over_deuteron's_in_r²SCAN": 1.8}, "300 °C": {"log10_of_D_in_cm²/s": {"r²SCAN": -15.4, "HSE06": -16.1, "DD-PBE0": -16.6, "HISS": -17.6, "HSE06, relaxed": -16.1}, "range_in_decades": 2.2, "log10_of_D_at_the_edge": {"r²SCAN": -15.4, "HSE06": -16.1, "HSE06, relaxed": -16.1}, "proton's_over_deuteron's_in_r²SCAN": 1.6}, "400 °C": {"log10_of_D_in_cm²/s": {"r²SCAN": -13.2, "HSE06": -13.8, "DD-PBE0": -14.2, "HISS": -15.0, "HSE06, relaxed": -13.8}, "range_in_decades": 1.8, "log10_of_D_at_the_edge": {"r²SCAN": -13.2, "HSE06": -13.8, "DD-PBE0": -17.6, "HISS": -15.6, "HSE06, relaxed": -13.8}, "proton's_over_deuteron's_in_r²SCAN": 1.5}}, "Arrhenius_fit_of_D": {"activation_energy_eV": {"r²SCAN": 1.68, "HSE06": 1.76, "DD-PBE0": 1.81, "HISS": 1.92, "HSE06, relaxed": 1.75}, "log10_of_D0_in_cm²/s": {"r²SCAN": -0.7, "HSE06": -0.7, "DD-PBE0": -0.7, "HISS": -0.7, "HSE06, relaxed": -0.7}}, "notes": ["The defect was undone at 56 minima of charge +1, and the film gained under 0.05 eV at each."], "run_times": ["rough r²SCAN relaxations of a search, in our DFT code, 50 runs (174 atoms): 37 to 346 s each on 4 vCPUs (AMD EPYC, Intel Xeon).", "rough r²SCAN searches for saddles, from guesses or nudged elastic bands, with their descents, in our DFT code, 352 runs (175 atoms): 115 to 5,870 s each on 4 vCPUs (AMD EPYC, Intel Xeon).", "rough r²SCAN searches for saddles, from guesses or nudged elastic bands, with their descents, in our DFT code, 13 runs (175 atoms): 157 to 1,170 s each on 8 vCPUs (AMD EPYC, Intel Xeon).", "rough r²SCAN relaxations of a search, in our DFT code, 12 runs (174 atoms): 28 to 67 s each on 8 vCPUs (AMD EPYC, Intel Xeon).", "r²SCAN relaxation and single point, in our DFT code (175 atoms): 234 s on 8 vCPUs (AMD EPYC).", "single points in HSE06, DD-PBE0, HISS, with the search for lower states, in our DFT code, 17 runs (175 atoms): 40 to 72 s each on one H100.", "HSE06 relaxation and single point, in our DFT code (175 atoms): 22 s on one H100.", "the whole cell's rough r²SCAN force constants, by finite differences, in our DFT code, 17 runs (175 atoms): 126 to 176 s each on one H100.", "r²SCAN saddle search and single point, in our DFT code, 16 runs (175 atoms): 197 to 784 s each on 8 vCPUs (AMD EPYC, Intel Xeon).", "HSE06 saddle search and single point, in our DFT code, 16 runs (175 atoms): 24 to 49 s each on one H100.", "the molecule H₂ in each method, in our DFT code (2 atoms): 41 s on one H200."]}